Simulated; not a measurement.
{"formula": "CrFe6Al5", "space_group": "Cmmm", "property": "electric field gradients and quadrupole couplings", "method": {"name": "r²SCAN", "program": "dft", "known_error": "In our tests on 74 crystals, none a known magnet or with a U, 83 quadrupole couplings lay typically 10% from the measured ones, but small ones can be far off, and in four salts with nearly degenerate d orbitals Fe's Mössbauer splittings were mostly 1.6 to 3 times too large."}, "notes": ["The gradients are for atoms at rest. Vzz is the tensor's principal value of largest size. A coupling is the size of eQVzz/h, for the isotope's tabulated quadrupole moment Q (Stone, IAEA, INDC(NDS)-0833, 2021). A site's number counts its element's sites in the structure's order.", "The gradients are those of the magnetic state, whose order, uneven filling of the orbitals or slight distortion can give a site a gradient or an asymmetry that the structure's symmetry forbids. Where it makes a site's atoms differ, the largest is given. An NQR line leaves out the hyperfine field of that order, which would split it.", "The remaining notes are on the crystal's structure and ground state.", "r²SCAN puts the magnetic metals Cr, Fe and Co too low in energy beside many of their compounds, so one that has been made can seem unstable, most of all where that element is among its competing phases.", "r²SCAN can give a metal moments that are too large, or that the real one lacks, and can choose the wrong order."], "caution": "Some of these results are doubtful; see the notes after them.", "structure": {"cell": {"a": 4.207, "b": 12.78, "c": 5.562}, "sites": [["Cr", "2a", 0, 0, 0], ["Fe", "4l", 0, 0.5, 0.2567], ["Fe", "8n", 0, 0.1665, 0.2461], ["Al", "2d", 0, 0, 0.5], ["Al", "4i", 0, 0.3375, 0], ["Al", "4j", 0, 0.3309, 0.5]], "relaxed_in": "r²SCAN", "starting_structure": "a calculated one from the Alexandria database"}, "values": {"sites": {"Cr": {"Vzz_1e21_V_per_m2": 3.74, "asymmetry": 0.55, "isotope": "53Cr", "quadrupole_coupling_size_MHz": 13.6, "highest_NQR_line_MHz": 7.12}, "Fe1": {"Vzz_1e21_V_per_m2": -1.36, "asymmetry": 0.46}, "Fe2": {"Vzz_1e21_V_per_m2": -2.76, "asymmetry": 0.63}, "Al1": {"Vzz_1e21_V_per_m2": -1.32, "asymmetry": 0.66, "Vzz_axis": "along c (towards a neighbouring Cr)", "isotope": "27Al", "quadrupole_coupling_size_MHz": 4.67, "highest_NQR_line_MHz": 1.31}, "Al2": {"Vzz_1e21_V_per_m2": -0.75, "asymmetry": 0.46, "Vzz_axis": "along a", "isotope": "27Al", "quadrupole_coupling_size_MHz": 2.66, "highest_NQR_line_MHz": 0.768}, "Al3": {"Vzz_1e21_V_per_m2": 0.31, "asymmetry": 0.39, "Vzz_axis": "along c (towards a neighbouring Al)", "isotope": "27Al", "quadrupole_coupling_size_MHz": 1.09, "highest_NQR_line_MHz": 0.317}}}, "ground_state": {"method": "r²SCAN", "program": "dft", "energy_above_hull_meV_per_atom": 126, "magnetic_order": "antiferromagnetic"}, "notes_on_the_results": {"notes": ["By Löwdin's projections, Al1's p orbital along the axis of Vzz holds 0.99 electrons, and the two across it 0.82 each on average; Al2's p orbital along the axis of Vzz holds 0.91 electrons, and the two across it 0.85 each on average; Al3's p orbital along the axis of Vzz holds 0.82 electrons, and the two across it 0.86 each on average. These counts move charge from anions to cations, so they compare only between sites with like neighbours, and to about 0.03 electron. In our tests an imbalance of under 0.2 electron followed the gradient poorly.", "At Cr, Fe1 and Fe2, a coarser mesh of k-points may change the gradient by up to a quarter, or by 0.04 × 10²¹ V/m² where it is small."]}, "run_times": {"this_property": ["r²SCAN single point with electric field gradients, 2 runs (24 atoms, spin-polarised): 92 s (294 k-points) and 2.8 min (648 k-points) on 16 vCPUs (AMD EPYC).", "r²SCAN single point (24 atoms, 288 k-points, spin-polarised): 2.1 min on 16 vCPUs (AMD EPYC).", "Together these used 1.7 vCPU-hours."]}}